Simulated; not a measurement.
{"formula": "K2NaGeF8", "space_group": "P-1", "property": "orbital make-up of the electronic states", "method": {"name": "r²SCAN, with Löwdin's projections of the states", "program": "our DFT code", "known_error": "In our tests on 61 crystals, our DFT code and VASP agreed within 0.05 eV on a centre and 1 point on a share nine times in ten, but another choice of orbitals often changes a share by 10 to 60% of itself, and typically moves a centre by 0.1 eV, or by 0.3 for an early metal's d and 0.7 for a metal's p."}, "notes": ["Our DFT code projects the states on free atoms' orbitals, made orthogonal by Löwdin's method, and our own script averages over energy, so counts and shares are approximate.", "A shell's centre is the mean energy of the middle 80% of its filled states, over all its element's atoms, and its marks are the means around their 10% and 90% points. Its count includes its share of the bonds, so a formally empty shell has one too.", "What a shell has below the lowest energy that is counted, as in the 2s bands of N, O and F, is left out, so its count can be short.", "Energies are from the valence-band top, and states are counted down to −12 eV, or −17 for K 3p and Ge 4s. A shell may have gaps between its marks, so its centre is a mean and needn't be a level. Weight in a distant band can pull a mark far out, and the centre too.", "The shares of the highest filled and the lowest empty state are means over any states that are degenerate with them. Those within 0.3 eV can differ, since a flatter band nearby can outweigh that state.", "The rest of the states lies in shells that aren't named, such as most elements' outer s, or in no orbital, as between the atoms. Most metals' empty p shells aren't projected on, so their neighbours' counts and shares take in part of that weight.", "The remaining notes are on the crystal's structure and ground state.", "Where the moments lie on non-metals, the gap in r²SCAN can be far narrower than a hybrid functional's.", "r²SCAN can choose the wrong magnetic order, or give one to a crystal that really has none."], "caution": "The crystal's structure or ground state is in some doubt; see the notes after the results.", "values": {"filled_shells": {"K 3p": {"electrons_per_atom": 6.0, "centre_eV": -9.28, "lower_mark_eV": -9.6, "upper_mark_eV": -9.1}, "Ge 4s": {"electrons_per_atom": 0.5, "centre_eV": -6.23, "lower_mark_eV": -6.3, "upper_mark_eV": -6.2}, "Ge 4p": {"electrons_per_atom": 0.7, "centre_eV": -3.51, "lower_mark_eV": -3.6, "upper_mark_eV": -3.0}, "F 2p": {"electrons_per_atom": 5.6, "centre_eV": -1.38, "lower_mark_eV": -3.6, "upper_mark_eV": -0.3}}, "shares_within_0.3_eV_of_the_valence_band_top_percent": {"F 2p": 99, "the rest": 1}, "shares_within_0.3_eV_of_the_conduction_band_bottom_percent": {"F 2p": 97, "the rest": 3}, "shares_of_the_highest_filled_state_percent": {"F 2p": 100}, "shares_of_the_lowest_empty_state_percent": {"F 2p": 96, "the rest": 4}, "other_spins_edge_below_the_valence_band_top_eV": 0.07, "other_spins_edge_above_the_conduction_band_bottom_eV": 4.71, "top_and_bottom_have_opposite_spins": false}, "structure": {"cell": {"a": 4.69, "b": 5.743, "c": 6.813, "alpha": 82.12, "beta": 71.92, "gamma": 90.91}, "sites": [["K", "2i", 0.4707, 0.4983, 0.268], ["Na", "1a", 0, 0, 0], ["Ge", "1b", 0, 0, 0.5], ["F", "2i", 0.1327, 0.7165, 0.5625], ["F", "2i", 0.0979, 0.6203, 1.0482], ["F", "2i", 0.2776, 0.046, 0.2394], ["F", "2i", 0.2471, 0.1405, 0.6108]], "relaxed_in": "r²SCAN", "starting_structure": "a calculated one from the Alexandria database"}, "ground_state": {"method": "r²SCAN", "program": "our DFT code", "energy_above_hull_meV_per_atom": 57, "magnetic_order": "ferromagnetic", "kind_of_order_is_decided_in_this_method": false}, "notes_on_the_results": {"notes": ["The highest energy at which K 3p holds most of the states is −9.01 eV, and the next band begins 2.70 eV above that.", "The remaining notes are on the crystal's structure and ground state.", "The magnetic order is undecided, since the lowest states are too close to rank with confidence."]}, "run_times": {"this_property": ["Our DFT code, r²SCAN single point with density of states (12 atoms, 120 k-points, 1,170-point k-mesh for the density of states, spin-polarised): 82 s on 16 vCPUs (Intel Xeon)."]}}